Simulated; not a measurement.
{"formula": "YPt7Bi2P2", "space_group": "I4/mmm", "property": "optical response and colour of a metal", "method": {"name": "r²SCAN", "program": "dft", "known_error": "In our tests on 21 metals, its reflectance near 633 nm missed the measured one by 4 percentage points in the median, but by 19 to 28 in copper, TiN and AuAl₂, and in an earlier test by 38 in VN."}, "notes": ["The spectrum is that of independent particles, without local fields or spin–orbit coupling. The free electrons' damping isn't calculated, but taken as 0.1 eV. The transitions between bands are smeared by 0.1 eV, and their lifetimes, which would smooth peaks and dips, are left out.", "A reflectance is a flat surface's at normal incidence, and the colour is that of its mirror reflection in daylight. They and ε are means over polarisations. The film is free-standing and has that mean ε, and the sunlight is AM1.5G. The sphere is far smaller than the wavelength, and a value for a range is a mean over photon energy.", "The lowest plasmon is taken as the first energy at which ε₁ rises through zero with an ε₂ under 2, or under 5 if that zero is sharp. The strongest peak of energy loss can lie far higher. Over 8 eV ε₁ often grazes zero, so the plasmon can be many eV wide, and another zero could have counted. Its energy hasn't been tested against measurement."], "structure": {"cell": {"a": 3.994, "c": 29.431}, "sites": [["Y", "2a", 0, 0, 0], ["Pt", "2b", 0, 0, 0.5], ["Pt", "4e", 0, 0, 0.3058], ["Pt", "8g", 0, 0.5, 0.0738], ["Bi", "4e", 0, 0, 0.21], ["P", "4e", 0, 0, 0.383]], "relaxed_in": "r²SCAN", "starting_structure": "a calculated one from the Alexandria database"}, "values": {"unscreened_plasma_energy_of_free_electrons_eV": 4.01, "least_unscreened_plasma_energy_over_polarisations_eV": 3.47, "polarisation_of_plasmon_and_onset": "across c", "lowest_plasmon_eV": 15.54, "interband_onset_eV": null, "reflectance_percent": {"450 nm": 59, "550 nm": 60, "633 nm": 58, "650 nm": 59}, "permittivity_at_633_nm": {"ε1": -2.1, "ε2": 26}, "interband_ε2": {"0.5 eV": 77, "0.75 eV": 43, "1 eV": 36, "1.25 eV": 38, "1.5 eV": 33, "2 eV": 26, "3 eV": 14, "5 eV": 6.8}, "plasmonic_quality_−ε1/ε2_at_633_nm": 0.08, "colour_CIELAB": {"L*": 82, "a*": -1, "b*": 0, "C*": 1}, "sunlight_absorbed_by_an_opaque_piece_percent": 38, "daylight_through_a_10_nm_film_percent": 17, "width_of_hyperbolic_range_eV": 0.0, "absorption_of_a_small_sphere_in_water_um2_per_um3": {"400 to 700 nm": 12, "700 to 1350 nm": 4.2}, "mean_interband_ε2_from_800_to_2500_nm": 42}, "ground_state": {"method": "r²SCAN", "program": "dft", "energy_above_hull_meV_per_atom": 0, "magnetic_order": "none"}, "notes_on_the_results": {"notes": ["The free electrons' plasma energy is 4.01 eV (4.2 across c and 3.5 along c). The plasmon is given for light polarised across c, where the crystal conducts best. That polarisation's ε₁ first rises through zero at 1.06 eV, but with an ε₂ of 43 that is too damped to count as a plasmon. The lowest zero that is sharp, or has little loss, is the plasmon at 15.54 eV.", "For light polarised across c, the ε₂ of the transitions between bands is already over 1 at 0.3 eV, the lowest energy that is looked at, so no onset is given. A clear window, in which it stays under 1 just above the plasmon, is looked for only where the plasmon lies under 5 eV.", "At 633 nm, by axis, ε is −4.6 + 30i across c and 2.8 + 18i along c. Depending on the polarisation, it reflects 63% across c and 49% along c, a contrast of 13 points by the unrounded values.", "The absorption of a small sphere of it in water has no strong, clear peak between 0.5 and 5 eV, but rises to 72 μm² per μm³ by 5 eV. The sphere's plasmon needs ε₁ near −3.5 and a small ε₂.", "From 1.84 eV to 2.99 eV, ε₁ is negative for one polarisation and positive for another, and that is the widest of several such stretches. But to count as hyperbolic it has to be larger in size than ε₂ in both, and no such range is 0.05 eV wide. Within that stretch it comes nearest at 2.80 eV, where ε is −10 + 16i across c and 3.2 + 15i along c."]}, "run_times": {"this_property": ["r²SCAN single point with independent-particle optics (12 atoms, 256 k-points, 128-point k-mesh for the optics, 199 bands, k·p interpolation between the k-points): 1.8 min on 4 vCPUs (AMD EPYC)."]}}